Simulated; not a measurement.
{"defect": "a dangling bond on Ge, backed by two Si and one Ge", "passivant": "SH", "place": "0.9 Å into the Si₀.₅Ge₀.₅ from interface 1, relaxed Si₀.₅Ge₀.₅(001) under SiO₂", "stack": "SiO₂ on relaxed Si₀.₅Ge₀.₅(001)", "series": ["one dangling bond's passivants (at H106, a dangling bond on Ge, backed by two Si and one Ge) in a stack of SiO₂ on relaxed Si₀.₅Ge₀.₅(001), by the passivant"], "model": "The clean cell has 212 atoms and is 11.1 × 11.1 Å in the plane. It repeats 18 Å of Si₀.₅Ge₀.₅ and 12 Å of amorphous SiO₂, with no vacuum. In the plane the Si₀.₅Ge₀.₅ has r²SCAN's lattice constant (a = 5.550 Å). The alloy is ordered, but its atoms that bond to the film's anions are all Si, and those that bear H are Ge. Its band edges are those of a 16-atom cell, which in r²SCAN lay within 0.06 eV (about 10% of the gap) of the mean of six random 64-atom ones. The film is one small, fully bonded network of about 2.2 g/cm³, which stands in for the glass. The channel's atoms with one, two and three bonds to O number 5, 2 and 1 at interface 1, and 4, 3 and 2 at interface 2. The cell is one of 48 networks that were annealed by switching bonds under a model of springs, with four H atoms on chosen sorts of site. The learned potential PET-MAD relaxed the lowest, and r²SCAN chose among eight for a low energy, a clean gap, a small field in the channel and a usual density. The cell was aged until 47 anneals and pushes with PET-MAD proposed nothing that r²SCAN put 0.01 eV lower. r²SCAN then relaxed its atoms and its period. A real interface has many local structures, and this is only one.", "method": "Plane-wave PAW DFT in our DFT code, with waves that fade out about a cutoff of 510 eV and end at 561, the one k-point (¼, ¼, ¼) and 0.01 eV of Gaussian smearing. The meta-GGA r²SCAN and the screened hybrid HSE06 each relaxed all the atoms, at a fixed lattice. The learned potential PET-MAD, which knows no charge, relaxed 10 starts of the bare defect and 48 with the passivant, and proposed their forms. Rough neutral single points, and then the relaxed states' orbitals, suggested which charges could be stable with the Fermi level between about -1.6 and 2.5 eV on HSE06's scale below. No charge past ±4 was tried, nor past ±2 in a cell that differs from the clean one only by an O atom or an added H. r²SCAN relaxed the likeliest forms, and any that were built by rule, with the charge +3, +2, +1, 0 or −1 when bare and 0 with the passivant. In each charge that the passivated one held, it also relaxed any new form among the lowest two that another learned potential found from those forms and 32 or more distortions. For the passivated defect that search had two rounds, whose starts and forms are counted together, repeats included. The second had more and other distortions, and handed up to twice as many forms to r²SCAN. HSE06 relaxed the lowest of them, and further starts. Each charge's lowest state was then solved again with a free spin and a search for lower electronic states. A charge counts only if it stays at the defect, and its periodic images are removed by this study's own solution of Komsa and Pasquarello's model for layered dielectrics. The single points are only of the charges that HSE06 holds. So small a cell can't show a shallow level. A layer's band edges are calculated apart, in the same functional on a k-mesh, and lined up by the potential at its inner atoms. They are the bulk material's, and lack a thin layer's confinement, though a monolayer's are those of the lone sheet. A crystal's have r²SCAN's shift from spin–orbit coupling, which nothing else has, and a glass's lie in the tails of its bands. No energy has vibrations or temperature.", "known_errors": "Against 10 measured activation energies of H₂'s reaction with dangling bonds and of the H's loss, with zero-point terms, HSE06 was 0.35 eV off on average (16% of their size). That missed our marks, but beat predicting no change between like cases. The others' mean misses were: HISS 0.36 eV (17%), r²SCAN 0.39 eV (18%). At the Si and Ge of a channel, its barriers counted from H₂ in the gas were on average 0.33 eV too low (21%), and its energies to free an H atom 0.48 eV too high (18%). Some of the measured barriers count from H₂ dissolved in the oxide, which could move that first error by 0.1 eV (6%) either way. Those are all in Si, SiGe, SiC or SiO₂, and no other material's, passivant's or step's energy was checked. r²SCAN's anharmonic X–H stretches were on average 2.6% from 12 measured ones, some of them on free surfaces. That failed our check, as it did no better between like cases than predicting no change. Against 10 measured levels of dangling bonds at Si and SiC under SiO₂, HSE06 was 0.58 eV off on average (28% of the gap). That failed our check, as it did no better between like cases than predicting no change. On Si its +1/0 levels were on average 0.31 eV too low (28%), and its 0/−1 levels 0.13 eV too high (12%). On SiC those of a C adatom over a second-layer C, which may not be the measured centre, were 2.01 eV too high (62%). Against 46 measured levels of main-group defects in bulk crystals, placed in the middle of such stacks' channels, HSE06 gave a value for 43, and was 0.13 eV off on average (7% of the gap). That missed our marks, but beat predicting no change between like cases. Against 24 measured levels of transition metals placed likewise, HSE06 was 0.18 eV off on average (13% of the gap). That passed our check. Against 9 measured levels in insulators, which are less surely assigned, HSE06 gave a value for 7, and was 0.54 eV off on average (8% of the insulator's calculated gap), mostly too low. That missed our marks, but beat predicting no change between like cases. Against 36 measured valence offsets at insulators, HSE06 was 0.73 eV off on average (36% of their size), mostly too low. That missed our marks, but beat predicting no change between like cases. HSE06's isotropic hyperfine couplings were a median of 22% from 9 measured ones. That missed our marks, but beat predicting no change between like cases. This stack's HSE06 barrier for electrons from Si₀.₅Ge₀.₅ into amorphous SiO₂, as a mean over its interfaces, is 0.82 eV (27%) under one laboratory's measurement. A 4×4 k-mesh moved r²SCAN's formation energies of seven defects by up to 0.03 eV (about 1%) in a stack on Si that is 12 Å wide, and a Si vacancy's by 0.18 eV (about 5%) in one of 11 Å. The search for forms had one round unless the method says two, and it can miss a lower one, above all in a glass. After one round, a harder search put some charge over 0.1 eV lower in r²SCAN in 18 of 70 random defects, by 0.55 eV on average (19% of those formation energies) and up to 1.3. After two, a third round did so in 8 of 50 others, by 0.47 eV on average (23% of those formation energies) and up to 1.0. A state with fewer than two unpaired electrons had our DFT code's light search for lower electronic states, and its standard one lowered none of 180 such states. In 139 defects, VASP's r²SCAN levels on the same structures differed by 0.02 eV on average (0.8% of the first layer's HSE06 gap). In 73 cases drawn at random, a wider search from another seed found a passivated form over 0.1 eV lower in r²SCAN for 21, by up to 3.44 eV (74% of its binding energy). In 69 cases, VASP's r²SCAN binding energy on the same structures differed by 0.03 eV on average (0.5%).", "notes": ["The stack was built round an H atom at this site, so a larger passivant may have less room than one that was there as the insulator grew.", "In each charge the search preferred forms in which the passivant stays as a cap on that atom. One with other bonds can be lower.", "Bare: At a level outside the gap of Si₀.₅Ge₀.₅, one of the two charges would in time give its carrier to those bands. It stays at the defect here, since this thin cell's gap is wider or its own atoms hold it.", "With the passivant: No other charge was run, as no form had an orbital at the defect that could take one in that range. This cell can't show a shallow level."], "conventions": "Edges, levels and orbitals count from each functional's own valence edge of Si₀.₅Ge₀.₅, where that layer comes nearest to the bare defect. A built-in field makes that edge vary with depth, which moves any energy that changes the charge. A binding energy is what it takes to remove the passivant, and a reaction energy is negative where passivation gives energy off. A solid element has its r²SCAN structure, a dense k-mesh, and no spin unless it's Cr, Mn, Fe, Co or Ni. An energy at an edge or at mid-gap has the Fermi level there in Si₀.₅Ge₀.₅, and each defect in its lowest held charge. Atoms keep their numbers in the clean stack, added ones follow those, and z runs across the layers. Each near atom is at its periodic image nearest the defect, so a bond may cross the cell's edge. An IAO charge is an atom's charge in our DFT code's intrinsic atomic orbitals.", "band_edges_eV": {"HSE06": {"Si₀.₅Ge₀.₅": {"valence": 0.0, "conduction": 0.93}, "amorphous SiO₂": {"valence": -4.28, "conduction": 3.19}}, "HISS": {"Si₀.₅Ge₀.₅": {"valence": 0.0, "conduction": 1.18}, "amorphous SiO₂": {"valence": -4.83, "conduction": 3.71}}, "TASK": {"Si₀.₅Ge₀.₅": {"valence": 0.0, "conduction": 0.9}, "amorphous SiO₂": {"valence": -4.03, "conduction": 4.47}}, "r²SCAN": {"Si₀.₅Ge₀.₅": {"valence": 0.0, "conduction": 0.6}, "amorphous SiO₂": {"valence": -3.65, "conduction": 2.71}}, "G₀W₀ from HSE06, in the bulk crystal, on HSE06's scale, with no like correction to the defect's levels": {"known_error": "G₀W₀'s edges aren't shown to be better than the hybrids'. It has no vertex terms or vibrations, its gap of Si is 1.41 eV, or 26% over the 1.12 measured at room temperature, and a start from r²SCAN made seven crystals' gaps 6 to 15% narrower.", "Si₀.₅Ge₀.₅": {"valence": -0.55, "conduction": 0.62}}}, "binding_energy_eV": {"against a free SH radical": {"with both in charge 0": {"HSE06": 2.44, "HISS": 2.53, "r²SCAN": 2.57}, "at the valence edge": {"HSE06": 2.44, "HISS": 2.53, "r²SCAN": 2.57}, "at mid-gap": {"HSE06": 2.28, "HISS": 2.53, "r²SCAN": 2.36}, "at the conduction edge": {"HSE06": 1.82, "HISS": 1.95, "r²SCAN": 2.06}}}, "reaction_energy_at_mid-gap_eV": {"exchanging atoms with orthorhombic S₈ and H₂ molecules": {"HSE06": -0.93, "HISS": -1.3, "r²SCAN": -0.92}, "from H₂S, giving off 1/2 H₂": {"HSE06": -0.51, "HISS": -0.8, "r²SCAN": -0.64}}, "effect on the gap of Si₀.₅Ge₀.₅": {"bare, it has a deep level in the gap; with the passivant, it is neutral across the gap": ["HSE06", "HISS", "r²SCAN"]}, "lowest_held_charges_as_the_Fermi_level_rises_through_that_gap": {"bare": {"HSE06": ["0", "−1"], "HISS": ["0", "−1"], "TASK": ["0", "−1"], "r²SCAN": ["0", "−1"]}, "passivated": {"HSE06": ["0"], "HISS": ["0"], "r²SCAN": ["0"]}}, "charge_transition_levels_eV": {"bare": {"+1/0": {"HSE06": -0.4, "HISS": -0.32, "TASK": -0.67}, "0/−1": {"HSE06": 0.3, "HISS": 0.6, "TASK": 0.15, "r²SCAN": 0.09}}, "passivated": "No deep level was found."}, "agreement_of_the_functionals": {"spread_of_the_binding_energy_at_mid-gap": "0.25 eV, or 11% of HSE06's binding energy", "all_give_the_reaction_with_the_elements_one_sign": true, "all_give_one_effect_on_the_gap": true}, "bare_at_mid-gap_in_HSE06": [{"charge": "−1", "net_spin_moment_mu_B": 0, "atoms": [{"atom": "Ge102", "bonds_angstrom": {"Si105": 2.451, "Si94": 2.457, "Ge91": 2.526}, "bond_angles_degrees": [95.3, 95.3, 102.4], "iao_charge": -0.31, "iao_charge_in_the_clean_stack": -0.05}], "largest_move_of_a_host_atom_angstrom": {"within 5 Å": 0.46, "beyond": 0.05}, "localised_orbitals": [{"eV": -0.18, "spin": "both", "filling": 1.0, "share_on_the_near_atoms": 0.66, "largest_shares": {"Ge102": 0.39, "Si94": 0.08}}], "included_correction_for_periodic_images_eV": 0.05}], "passivated_in_HSE06": [{"charge": "0", "net_spin_moment_mu_B": 0, "atoms": [{"atom": "S213", "bonds_angstrom": {"H214": 1.336, "Ge102": 2.218}, "bond_angles_degrees": [96.8], "iao_charge": -0.23}, {"atom": "H214", "bonds_angstrom": {"S213": 1.336}, "iao_charge": 0.14}, {"atom": "Ge102", "bonds_angstrom": {"S213": 2.218, "Si105": 2.396, "Si94": 2.404, "Ge91": 2.477}, "bond_angles_degrees": [97.1, 108.4, 108.6, 109.5, 110.8, 121.4], "iao_charge": 0.04, "iao_charge_in_the_clean_stack": -0.05}], "new_bonds_angstrom": {"Ge102–S213": 2.22, "S213–H214": 1.34}, "largest_move_of_a_host_atom_angstrom": {"within 5 Å": 0.21, "beyond": 0.08}, "included_correction_for_periodic_images_eV": 0.0, "near_atoms_angstrom": {"S213": [0.36, -0.71, -0.17], "H214": [0.5, -0.28, 1.08], "Ge102": [-0.85, 0.99, -0.91], "O158": [1.46, 1.87, 1.39], "Si105": [-1.77, 2.24, 0.92], "Si94": [-2.26, -0.26, -2.4], "O155": [2.91, -0.29, 1.55], "O212": [-2.28, -2.43, -0.07], "Ge91": [0.62, 2.49, -2.22], "O178": [-0.73, -2.63, 2.17], "Si133": [2.96, 1.29, 1.47], "O195": [2.49, -2.56, 0.51], "O150": [-2.42, 1.52, 2.22], "O209": [-0.68, 3.31, 1.44], "Si97": [2.6, -2.42, -1.17], "Si113": [0.92, 3.38, 1.67], "Si141": [-1.65, -3.4, 1.05], "Ge89": [0.69, -3.18, -2.39], "Si90": [3.4, -0.43, -2.27], "Si117": [3.54, -1.75, 1.43], "O143": [-2.94, 3.01, 0.13]}}], "hydrogen's_vibrations_in_r²SCAN": {"charge": "0", "stretches_with_only_that_bond's_atoms_moving_per_cm": [{"bond": "S213–H214", "length_angstrom": 1.338, "with_H": {"harmonic": 2715, "anharmonic_fundamental": 2620}, "with_D": {"harmonic": 1950, "anharmonic_fundamental": 1900}}]}, "run_times": ["r²SCAN relaxation in our DFT code, 10 runs (211 to 212 atoms): 49 to 766 s each on 16 vCPUs (AMD EPYC, Intel Xeon).", "search of the defect's forms with the learned potential PET-MAD, 3 runs (211 to 213 atoms): 143 to 195 s each on 16 vCPUs (Intel Xeon).", "r²SCAN single point with a search for lower states in our DFT code, 7 runs (211 to 212 atoms): 142 to 864 s each on 16 vCPUs (AMD EPYC, Intel Xeon).", "r²SCAN rough single points on the proposed forms in our DFT code, 2 runs (211 to 213 atoms): 65 to 121 s each on 16 vCPUs (AMD EPYC, AMD EPYC 9755).", "HSE06 relaxation in our DFT code, 4 runs (211 to 212 atoms): 351 to 678 s each on 16 vCPUs (AMD EPYC, Intel Xeon).", "HSE06 single point with a search for lower states in our DFT code, 2 runs (212 to 213 atoms): 34 to 36 s each on one H100.", "HSE06 single point with a search for lower states in our DFT code, 3 runs (211 atoms): 493 to 1,040 s each on 32 vCPUs (AMD EPYC, Intel Xeon).", "HISS single point with a search for lower states in our DFT code, 4 runs (211 to 212 atoms): 46 to 56 s each on one H200.", "TASK single point with a search for lower states in our DFT code, 4 runs (211 to 212 atoms): 108 to 327 s each on 16 vCPUs (AMD EPYC, Intel Xeon).", "r²SCAN relaxation in our DFT code, 4 runs (213 atoms): 12 to 15 s each on one H100.", "relaxations with a learned potential, and not DFT, 2 runs (213 atoms): 8 to 9 s each on one shared H100.", "r²SCAN single point with a search for lower states in our DFT code (213 atoms): 12 s on one H100.", "HSE06 relaxation in our DFT code (213 atoms): 14 s on one H100.", "HISS single point with a search for lower states in our DFT code (213 atoms): 48 s on one H100.", "r²SCAN displacements of hydrogen in our DFT code (213 atoms): 383 s on 16 vCPUs (AMD EPYC 9755)."]}